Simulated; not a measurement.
{"formula": "Ca2Ni3IrGe4", "space_group": "P-4m2", "property": "electric field gradients and quadrupole couplings", "method": {"name": "r²SCAN", "program": "our DFT code", "known_error": "These runs use's own PAW data, which differ from the ground state's."}, "notes": ["The gradients are for atoms at rest. Vzz is the tensor's principal value of largest size. A coupling is the size of eQVzz/h, for the isotope's tabulated quadrupole moment Q (Stone, IAEA, INDC(NDS)-0833, 2021). A site's number counts its element's sites in the structure's order.", "Spin–orbit coupling is left out, which can move the gradients at and beside Ir. In our tests it moved some heavy elements' by next to nothing, and Bi's in Bi₂Se₃ by over half."], "caution": "Some of these results are doubtful; see the notes after them.", "values": {"sites": {"Ca": {"Vzz_1e21_V_per_m2": 0.55, "asymmetry": 0.49, "isotope": "43Ca", "quadrupole_coupling_size_MHz": 0.544, "highest_NQR_line_MHz": 0.114}, "Ni1": {"Vzz_1e21_V_per_m2": -1.87, "asymmetry": 0.0, "isotope": "61Ni", "quadrupole_coupling_size_MHz": 7.31, "highest_NQR_line_MHz": 3.65}, "Ni2": {"Vzz_1e21_V_per_m2": -2.77, "asymmetry": 0.1, "isotope": "61Ni", "quadrupole_coupling_size_MHz": 10.9, "highest_NQR_line_MHz": 5.44}, "Ir": {"Vzz_1e21_V_per_m2": -0.58, "asymmetry": 0.0, "Vzz_axis": "along c", "isotope": "191Ir", "quadrupole_coupling_size_MHz": 11.5, "highest_NQR_line_MHz": 5.73}, "Ge1": {"Vzz_1e21_V_per_m2": -10.3, "asymmetry": 0.0, "isotope": "73Ge", "quadrupole_coupling_size_MHz": 48.6, "highest_NQR_line_MHz": 8.11}, "Ge2": {"Vzz_1e21_V_per_m2": -10.0, "asymmetry": 0.0, "isotope": "73Ge", "quadrupole_coupling_size_MHz": 47.4, "highest_NQR_line_MHz": 7.9}, "Ge3": {"Vzz_1e21_V_per_m2": 5.33, "asymmetry": 0.79, "isotope": "73Ge", "quadrupole_coupling_size_MHz": 25.3, "highest_NQR_line_MHz": 3.99}}}, "structure": {"cell": {"a": 4.029, "c": 10.087}, "sites": [["Ca", "2g", 0, 0.5, 0.2574], ["Ni", "1a", 0, 0, 0], ["Ni", "2g", 0, 0.5, 0.6268], ["Ir", "1b", 0.5, 0.5, 0], ["Ge", "1c", 0.5, 0.5, 0.5], ["Ge", "1d", 0, 0, 0.5], ["Ge", "2g", 0, 0.5, 0.8621]], "relaxed_in": "r²SCAN", "starting_structure": "a calculated one from the Alexandria database"}, "ground_state": {"method": "r²SCAN", "program": "our DFT code", "energy_above_hull_meV_per_atom": 13, "magnetic_order": "none"}, "notes_on_the_results": {"notes": ["At Ir, a coarser mesh of k-points changes the gradient by 20%.", "By Löwdin's projections in our DFT code, Ir's d orbitals hold 8.10 electrons, and dxy + dx²−y² − (dxz + dyz)/2 − dz² is −0.11, with z along the axis of Vzz. These counts move charge from anions to cations, so they compare only between sites with like neighbours, and to about 0.03 electron. A positive imbalance makes Vzz more positive, but uneven p orbitals, which aren't counted, often outweigh it.", "The gradient at Ir is less sure than the known error says.", "The gradient at Ni1 and Ni2 is less sure than the known error says. In our repeats of gradients over 0.3 × 10²¹ V/m² that passed our other checks, our DFT code's and VASP's sizes differed by over a quarter at 17 of 48 sites of Ni, against 4% of the sites of most other elements.", "At Ca, Ni1, Ni2, Ge1, Ge2 and Ge3, a coarser mesh of k-points may change the gradient by up to a quarter, or by 0.04 × 10²¹ V/m² where it is small."]}, "run_times": {"this_property": ["Our DFT code, r²SCAN single point with electric field gradients (10 atoms, 2,400 k-points): 98 s on 4 vCPUs (Intel Xeon).", "Our DFT code, r²SCAN single point with electric field gradients on a coarser k-mesh as a check (10 atoms, 1,152 k-points): 94 s on 4 vCPUs (Intel Xeon).", "Our DFT code, r²SCAN single point (10 atoms, 576 k-points): 41 s on 4 vCPUs (Intel Xeon).", "Together these used 16 vCPU-minutes."]}}